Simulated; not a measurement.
{"series": "K in silicides, on a metal's site", "what_changes": "the host", "about": "These values are gathered from the members' own records, and the series may have further members that aren't given here. A pair of members is compared in the methods that have both. The methods disagree on it if two put it in opposite orders, each by more than any stated margin, and it's otherwise too close to tell if one is within that margin. Signs are counted likewise. A percentage is null where the mean size is within the margin. Agreement between methods doesn't show that they're right.", "quantities": [{"quantity": "the solution energy from the guest's element, with the replaced atom going to its own pure element, in eV", "methods_and_checks": [{"for": ["C49 TiSi₂ (Ti site)", "TiSi (Ti site)", "TiSi₂ (Ti site)", "Ti₅Si₃ (Ti site)", "CoSi₂ (Co site)", "NiSi (Ni site)", "NiSi₂ (Ni site)", "Ni₂Si (Ni site)", "Ni₃Si (Ni site)", "ZrSi₂ (Zr site)", "NbSi₂ (Nb site)", "MoSi₂ (Mo site)", "Mo₃Si (Mo site)", "CsCl-type RuSi (Ru site)", "RhSi (Rh site)", "Pd₂Si (Pd site)", "TaSi₂ (Ta site)", "WSi₂ (W site)", "IrSi (Ir site)"], "about": "Calculated in the DFT code at 0 K, at r²SCAN's structures, which began from a learned potential's search. The other methods are single points. These solution energies haven't been checked against measurements."}, {"for": ["VSi₂ (V site)", "CoSi (Co site)"], "about": "The other methods are single points. These solution energies haven't been checked against measurements."}], "members": [{"member": "C49 TiSi₂ (Ti site)", "r²SCAN": 6.33, "PBEsol": 6.06, "RPBE": 6.1, "optB86b-vdW": 5.68}, {"member": "TiSi (Ti site)", "r²SCAN": 6.22, "PBEsol": 6.0, "RPBE": 6.01, "optB86b-vdW": 5.7}, {"member": "TiSi₂ (Ti site)", "r²SCAN": 7.55, "PBEsol": 7.52, "RPBE": 7.42, "optB86b-vdW": 7.04}, {"member": "Ti₅Si₃ (Ti site)", "r²SCAN": 5.35, "PBEsol": 5.22, "RPBE": 5.25, "optB86b-vdW": 4.94}, {"member": "VSi₂ (V site)"}, {"member": "CoSi (Co site)"}, {"member": "CoSi₂ (Co site)", "r²SCAN": 6.51, "PBEsol": 6.87, "RPBE": 6.68, "optB86b-vdW": 6.55}, {"member": "NiSi (Ni site)", "r²SCAN": 7.32, "PBEsol": 7.34, "RPBE": 7.03, "optB86b-vdW": 6.85}, {"member": "NiSi₂ (Ni site)", "r²SCAN": 8.89, "PBEsol": 8.09, "RPBE": 7.81, "optB86b-vdW": 7.64}, {"member": "Ni₂Si (Ni site)", "r²SCAN": 6.48, "PBEsol": 6.31, "RPBE": 6.11, "optB86b-vdW": 5.8}, {"member": "Ni₃Si (Ni site)", "r²SCAN": 7.1, "PBEsol": 6.81, "RPBE": 6.6, "optB86b-vdW": 6.29}, {"member": "ZrSi₂ (Zr site)", "r²SCAN": 5.07, "PBEsol": 5.07, "RPBE": 5.16, "optB86b-vdW": 4.72}, {"member": "NbSi₂ (Nb site)", "r²SCAN": 7.41, "PBEsol": 6.93, "RPBE": 7.17, "optB86b-vdW": 6.57}, {"member": "MoSi₂ (Mo site)", "note": "Its own record lists a doubt.", "r²SCAN": 9.06, "PBEsol": 8.42, "RPBE": 8.6, "optB86b-vdW": 7.99}, {"member": "Mo₃Si (Mo site)", "r²SCAN": 6.65, "PBEsol": 6.32, "RPBE": 6.68, "optB86b-vdW": 6.09}, {"member": "CsCl-type RuSi (Ru site)", "note": "Its own record lists a doubt.", "r²SCAN": 8.22, "PBEsol": 7.53, "RPBE": 7.63, "optB86b-vdW": 7.05}, {"member": "RhSi (Rh site)", "r²SCAN": 6.04, "PBEsol": 6.1, "RPBE": 6.04, "optB86b-vdW": 5.64}, {"member": "Pd₂Si (Pd site)", "r²SCAN": 2.51, "PBEsol": 2.97, "RPBE": 2.6, "optB86b-vdW": 2.57}, {"member": "TaSi₂ (Ta site)", "r²SCAN": 7.17, "PBEsol": 6.59, "RPBE": 6.83, "optB86b-vdW": 6.26}, {"member": "WSi₂ (W site)", "note": "Its own record lists a doubt.", "r²SCAN": 8.39, "PBEsol": 7.7, "RPBE": 7.89, "optB86b-vdW": 7.31}, {"member": "IrSi (Ir site)", "r²SCAN": 5.56, "PBEsol": 5.42, "RPBE": 5.47, "optB86b-vdW": 4.91}]}, {"quantity": "the migration barrier of the guest and a vacancy as a pair, along the easiest direction, in eV"}, {"quantity": "the activation energy at a fixed concentration of vacancies, in eV"}, {"quantity": "the binding energy of the lowest pair of the guest and a vacancy, positive where they attract, in eV"}]}